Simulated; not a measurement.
{"formula": "Cs2NaPbF6", "space_group": "Fm-3m", "property": "magnetic ground state among collinear orders", "method": {"name": "r²SCAN", "program": "dft", "known_error": "On insulators without a U in our tests, it told rightly whether a magnet has a net moment or is an antiferromagnet in 124 of 135, missed measured ordered moments by 0.4 μB on average, and gave an order to 9 of 22 that really have none. Its competing phases and elements may have used any of our builds. Put on one zero, their energies agreed within 0.13 meV per atom in nine of ten, but about one magnetic run in fifty ended in another state."}, "notes": ["The moments are spins alone, and a site's is that within a sphere whose radius is about 0.4 of its atom's shortest bond.", "The values with spin–orbit coupling rest on a further run, with no atom moved and the spins started along c. All the others leave it out."], "caution": "Some of these results are doubtful; see the notes after them.", "structure": {"cell": {"a": 9.108}, "sites": [["Cs", "8c", 0.25, 0.25, 0.25], ["Na", "4a", 0, 0, 0], ["Pb", "4b", 0.5, 0.5, 0.5], ["F", "24e", 0.2533, 0, 0]], "relaxed_in": "r²SCAN", "starting_structure": "a calculated one from the Materials Project"}, "values": {"magnetic_order": "antiferromagnetic", "kind_of_order_is_decided_in_this_method": true, "net_moment_μB_per_formula_unit": 0.0, "site_moments_μB": {"Pb": [0.17, -0.17], "F": [0.1, -0.1]}, "with_spin_orbit": {"sizes_of_spin_moments_μB": {"Pb": 0.17}}, "without_it_on_the_same_k_points": {"sizes_of_spin_moments_μB": {"Pb": 0.17}}, "list_of_orders": [{"order": "the ground state's order (spins opposed in 2/3 of the Pb–Pb pairs at 6.44 Å)", "energy_meV_per_magnetic_atom": -2.1}, {"order": "spins opposed in half of the Pb–Pb pairs at 6.44 Å", "energy_meV_per_magnetic_atom": -1.6}, {"order": "parallel spins", "energy_meV_per_magnetic_atom": 0}, {"order": "no moments", "energy_meV_per_magnetic_atom": 11.8}]}, "ground_state": {"method": "r²SCAN", "program": "dft", "energy_above_hull_meV_per_atom": 23}, "notes_on_the_results": {"notes": ["By their coarse meshes of k-points, the list's energies can be several meV off.", "Spins are parallel out to 3.18 Å, and opposed in 2/3 of the F–F pairs at 3.26 Å and in none at 4.49 Å. With its spins parallel, the net moment is 1.00 μB per formula unit, which counts the spin outside the spheres too.", "This is the lowest state found from four collinear starts. The list's distances and energies, per Pb or F atom, are from rougher runs with fewer k-points, on the structure relaxed from parallel spins. With the full k-points, and relaxed only where that promised a gain, this state lies 2.0 meV per Pb or F atom below parallel spins. Relaxing this order promised next to no gain, so its structure is the one to which the parallel start relaxed. In the list, the states at 0 and +11.8 are metals.", "In r²SCAN, a gap as narrow as this crystal's is often half the real one, or less.", "By the formula's charges, its Pb has a partly filled s shell, so in the real crystal those ions may split into two valences, and have no moments. In our tests the lowest forms of BaBiO₃, SrBiO₃ and BiO₂ had two Bi sites and no moments."]}}